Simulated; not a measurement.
{"formula": "ZnV2O6", "space_group": "Pbcn", "property": "band gap", "method": {"name": "HSE06, without phonons or spin–orbit coupling, but for the values that name the coupling", "program": "dft", "known_error": "In our tests on 25 oxides of early transition metals to which it gave 2 to 4 eV, HSE06 missed the measured gap, mostly an edge of absorption, by 0.4 eV on average, and was usually too wide."}, "notes": ["HSE06's band edges were sought on its k-mesh, at points where the ground state's bands lie at or near their edges, and where its own levels pointed to a narrower gap. So a place that symmetry doesn't fix is usually taken from those bands, and is only rough.", "Coordinates of k are in the reciprocal axes of the conventional cell."], "caution": "The crystal's structure or ground state is in some doubt; see the notes after the results.", "values": {"band_gap_eV": 3.51, "gap_type": "indirect", "valence_top_at": "near k = (0.01, 0.16, 0)", "conduction_bottom_at": "near k = (0, 0.34, 0)", "least_direct_gap_eV": 3.54, "least_direct_gap_at": "near k = (0, 0.25, 0)", "band_gap_with_spin_orbit_eV": 3.51}, "measured": ["Measured on ZnV2O6 (C2/m): band gap 2.09 eV (powder, diffuse reflectance).", "Measured on ZnV2O6 (C2/m): smallest direct gap 2.6 eV (powder, diffuse reflectance)."], "structure": {"cell": {"a": 13.515, "b": 5.589, "c": 4.778}, "sites": [["Zn", "4c", 0, 0.188, 0.25], ["V", "8d", 0.1627, 0.3158, 0.7464], ["O", "8d", 0.0837, 0.1247, 0.5988], ["O", "8d", 0.0984, 0.3997, 0.0516], ["O", "8d", 0.2467, 0.3645, 0.4045]], "relaxed_in": "r²SCAN", "starting_structure": "a calculated one from the Materials Cloud three-dimensional crystals database, as copied in the data set Massive Atomic Diversity"}, "ground_state": {"method": "r²SCAN", "program": "dft", "energy_above_hull_meV_per_atom": 10, "band_gap_eV": 2.45, "magnetic_order": "none"}, "notes_on_the_results": {"notes": ["At their nearest, the two edges' k-points lie 0.20 Å⁻¹ apart.", "Spin–orbit coupling doesn't change the gap in r²SCAN on this structure, and so is taken not to change HSE06's.", "The remaining notes are on the crystal's structure and ground state.", "Another structure of this formula, one from the Materials Project in space group C2/m, lies 6 meV per atom below the crystal."]}, "run_times": {"this_property": ["HSE06 single point with band energies (36 atoms, 24 k-points, bands at 6 k-points): 3.7 min on 16 vCPUs (AMD EPYC).", "r²SCAN+SOC single point with band energies (36 atoms, 24 k-points, with a search for the band edges): 21 min on 16 vCPUs (AMD EPYC).", "Together these used 6.6 vCPU-hours.", "Of these, the runs added for a study of the band edges with spin–orbit coupling used 5.6 vCPU-hours."]}}